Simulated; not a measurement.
{"formula": "Ce3NbO6Cl3", "space_group": "P6_3/m", "property": "magnetic moments under pressure", "method": {"name": "r²SCAN+U (U = 1 eV on Ce), from cells of slightly less and more volume with the shape and atoms relaxed, at 0 K", "program": "dft", "known_error": "In our tests of r²SCAN on three strongly magnetic metals, the net moment's fall with pressure was within 12% of the measured one in two of them, but three times too small in YFe₂, and in 29 crystals whose d ln m/d ln V was 1 or more, another meta-GGA found no magnetic order in half, and typically differed by a factor of two in the rest."}, "notes": ["The remaining notes are on the crystal's structure and ground state.", "r²SCAN+U can choose the wrong magnetic order, or give one to a crystal that really has none."], "caution": "The crystal's structure or ground state is in some doubt; see the notes after the results.", "values": {"log_moment_slope_with_log_volume": null, "hydrostatic_bulk_modulus_GPa": null}, "structure": {"cell": {"a": 9.284, "c": 5.395}, "sites": [["Ce", "6h", 0.4102, 0.0893, 0.25], ["Nb", "2c", "1/3", "2/3", 0.25], ["O", "12i", 0.1561, 0.5213, 0.012], ["Cl", "6h", 0.0514, 0.81, 0.25]], "relaxed_in": "r²SCAN+U (U = 1 eV on Ce)", "starting_structure": "a guess, made by putting other elements into another crystal's structure, and relaxing or resizing it with learned potentials"}, "ground_state": {"method": "r²SCAN+U", "program": "dft", "energy_above_hull_meV_per_atom": 0, "magnetic_order": "ferromagnetic", "kind_of_order_is_decided_in_this_method": false}, "notes_on_the_results": {"notes": ["Under pressure the cell's shape doesn't follow smoothly, so the numbers that follow may be far off, and don't count as results. With 2% less and more volume (steps of 0.02 in ln V), and the shape and atoms relaxed, in the same magnetic order, the pressure changes by +2.14 and −1.80 GPa, which is a bulk modulus of 98.6 GPa. Each 1% of volume changes a by 0.37% and c by 0.26%. The integral of the spin density's size, which is 0.18 μB per atom, changes by −0.22% when squeezed and by −0.07% when stretched, so d ln m/d ln V is 0.04. The net moment doesn't change.", "The remaining notes are on the crystal's structure and ground state.", "The magnetic order is undecided, since the lowest states are too close to rank with confidence.", "An order of the f orbitals strains the crystal by up to 0.2% and shifts atoms by up to 0.01 Å, which is averaged out in the structure that is given.", "The ground state's Fermi level lies less than 0.1 eV below a gap of about 1.2 eV, with 2 holes between them for every 26 atoms.", "The crystal comes out as a metal with its U, which suits insulators: a U favours moments, and an order of charges or orbitals that would open a gap can be missed."]}, "run_times": {"this_property": ["r²SCAN+U relaxation in a fixed cell, with its SCF unconverged, 11 runs (26 atoms, 240 k-points, spin-polarised): 6.9 to 63 min each on 16 vCPUs, summing to 5.1 h.", "r²SCAN+U relaxation in a fixed cell, 10 runs (26 atoms, 240 k-points, spin-polarised): from 79 min (1 step) to 4.2 h (12 steps) on 32 vCPUs, summing to 26 h.", "r²SCAN+U relaxation in a fixed cell (26 atoms, 240 k-points, spin-polarised, 7 steps): 1.8 h on 16 vCPUs (Intel Xeon).", "r²SCAN+U relaxation in a fixed cell, out of memory (26 atoms, 240 k-points, spin-polarised): 4 s on 32 vCPUs (Intel Xeon).", "Together these used 945 vCPU-hours."]}}